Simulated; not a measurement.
{"material": "amorphous Sc₀.₇Hf₀.₃O₁.₆₅ on Si", "family": "amorphous insulators on silicon, germanium and other cubic channels", "design": {"channel": "Si", "host": "Sc", "guest": "Hf", "share": 0.3, "nitrogen": 0}, "what": "one cell of amorphous Sc₀.₇Hf₀.₃O₁.₆₅", "formula": "Hf12Sc28O66", "method": "Quenched from the melt with the learned potential PET-MAD, which also gave the vibrations, and relaxed with its cell in r²SCAN (our DFT code). The gap with vibrations is from one snapshot, so its difference from the gap at rest is noisy. A gap is at Γ. It passes over one filled level for every 20 anions, and up to as many empty ones that are spread over fewer than ten atoms. Our DFT code is version 0.2.0, and VASP is version 6.6.1, in our patched build r10. PET-MAD gives forces in two ways, as the gradient of its energy and by a quicker direct prediction, which needn't agree with it. This cell was quenched with the gradient, and the glasses in the method's own check against measurements with the direct forces. The optical permittivity is from r²SCAN in VASP.", "check_against_measurements": {"summary": "This method failed its check, against internal photoemission from one group on 12 channels and photoemission from seven groups on silicon. Between channels, a change in the insulator's conduction edge over the channel's valence edge was 0.68 eV off (root mean square), where 0.5 was allowed and predicting no change gives 0.70. A change of insulator was 0.69 eV off for electrons, against 0.64, and 0.87 for holes, against 0.92. Without silica, both were about twice as far off as predicting no change. Against internal photoemission, the conduction edges of insulators other than silica lay 0.5 eV too low on silicon, on average, and 0.5 eV too high on germanium. Barriers for holes were 0.7 eV too high on average, and Al₂O₃'s and HfO₂'s on silicon 0.9 to 2.3 eV too high. Nine of the alloy channels weren't compared, SiGe among them. The channel's gap, which the barrier for electrons subtracts, is unchecked, as are the density, the permittivity and the bonds.", "properties": {}}, "caveats": ["By our own rule, a cell is partly crystallised if its cations' strongest Bragg peak is over half a perfect crystal's. Glassy ones have 0.15 to 0.4 of it, and some lie between.", "The hybrid's gaps of these glasses can miss those of real films by about 2 eV either way. Silica's is 9.9 eV against a measured 8.9 (Afanas'ev and Stesmans, 2000)."], "quench_ps": 14.4, "partly_crystallised": false, "density_g_cm3": 5.486, "optical_permittivity_zz": 4.059, "gap_ev": {"r2scan": 4.432, "hse06": 5.587, "dielectric_dependent_pbe0": 6.31, "dielectric_dependent_pbe0_with_vibrations": 6.056}, "cations": {"Hf": {"anions_around": 6.083, "median_bond_angstrom": 2.106}, "Sc": {"anions_around": 5.893, "median_bond_angstrom": 2.102}}, "largest_force_left_ev_angstrom": 0.055, "structure_from_learned_potential": {"lattice_angstrom": [[11.035, 0.0, 0.0], [0.0, 11.035, 0.0], [0.0, 0.0, 11.035]], "sites_fractional": [["O", 0.6468, 0.7817, 0.3521], ["O", 0.7226, 0.5869, 0.4053], ["O", 0.4822, 0.5725, 0.515], ["O", 0.3582, 0.1821, 0.7677], ["O", 0.7142, 0.8642, 0.1168], ["O", 0.5533, 0.0877, 0.2091], ["Sc", 0.8906, 0.2111, 0.1737], ["Sc", 0.5564, 0.9193, 0.4306], ["Sc", 0.2457, 0.0103, 0.463], ["O", 0.7014, 0.6236, 0.1359], ["Sc", 0.3711, 0.1111, 0.2131], ["O", 0.2073, 0.1576, 0.3281], ["O", 0.8787, 0.7871, 0.4312], ["Sc", 0.088, 0.4958, 0.607], ["Sc", 0.4184, 0.0453, 0.8896], ["O", 0.4181, 0.3158, 0.5266], ["Hf", 0.5858, 0.744, 0.0501], ["Sc", 0.1105, 0.0222, 0.2261], ["O", 0.9892, 0.3389, 0.6448], ["O", 0.588, 0.4092, 0.372], ["Hf", 0.5689, 0.4169, 0.5676], ["Hf", 0.5375, 0.6248, 0.3454], ["Sc", 0.8394, 0.6779, 0.8249], ["O", 0.7661, 0.3693, 0.5384], ["O", 0.9935, 0.5744, 0.477], ["O", 0.7496, 0.2267, 0.3408], ["Sc", 0.8089, 0.7178, 0.2606], ["O", 0.7368, 0.3732, 0.1737], ["O", 0.2339, 0.6941, 0.1029], ["O", 0.195, 0.6719, 0.6242], ["Hf", 0.7621, 0.1702, 0.5152], ["O", 0.5698, 0.8156, 0.5863], ["O", 0.9637, 0.3385, 0.3235], ["O", 0.6557, 0.7204, 0.8789], ["Sc", 0.8861, 0.9286, 0.0744], ["O", 0.0332, 0.0485, 0.8153], ["Hf", 0.3225, 0.3475, 0.8159], ["O", 0.9192, 0.8153, 0.9135], ["O", 0.4875, 0.4136, 0.7537], ["Hf", 0.101, 0.3792, 0.0326], ["O", 0.9458, 0.7784, 0.1601], ["O", 0.0079, 0.5541, 0.0112], ["O", 0.95, 0.5644, 0.7289], ["Sc", 0.0748, 0.5212, 0.319], ["Sc", 0.6363, 0.0273, 0.0579], ["Hf", 0.7948, 0.4227, 0.3519], ["Hf", 0.1513, 0.0879, 0.9558], ["O", 0.3858, 0.5316, 0.2831], ["O", 0.0146, 0.8821, 0.6314], ["O", 0.944, 0.1397, 0.4887], ["Sc", 0.0687, 0.7356, 0.0226], ["O", 0.7776, 0.2926, 0.8146], ["Sc", 0.2584, 0.6174, 0.7972], ["Sc", 0.5668, 0.564, 0.8247], ["O", 0.2691, 0.4753, 0.949], ["O", 0.5163, 0.9014, 0.9668], ["O", 0.7211, 0.0034, 0.4615], ["O", 0.5665, 0.1564, 0.9427], ["O", 0.7828, 0.7975, 0.695], ["O", 0.4253, 0.6791, 0.7572], ["O", 0.6847, 0.5448, 0.6691], ["O", 0.1894, 0.4422, 0.1772], ["Sc", 0.345, 0.3773, 0.3705], ["Hf", 0.3434, 0.5556, 0.1046], ["O", 0.9292, 0.0321, 0.2491], ["O", 0.285, 0.9494, 0.2584], ["O", 0.078, 0.1868, 0.1096], ["O", 0.4894, 0.5777, 0.9919], ["Sc", 0.0628, 0.7491, 0.4899], ["O", 0.4188, 0.771, 0.4029], ["Hf", 0.8313, 0.4972, 0.0656], ["Sc", 0.5966, 0.2689, 0.241], ["O", 0.9247, 0.3414, 0.0438], ["Sc", 0.3863, 0.7318, 0.5813], ["O", 0.1604, 0.6834, 0.348], ["O", 0.8012, 0.0997, 0.0657], ["O", 0.7686, 0.5184, 0.8941], ["O", 0.4291, 0.0543, 0.4537], ["Sc", 0.1672, 0.8768, 0.7327], ["O", 0.8974, 0.546, 0.2434], ["O", 0.1607, 0.2701, 0.8945], ["Sc", 0.0885, 0.2489, 0.4282], ["O", 0.531, 0.0254, 0.7315], ["Sc", 0.0178, 0.1603, 0.669], ["O", 0.2902, 0.8924, 0.5973], ["O", 0.8295, 0.0971, 0.6792], ["O", 0.7312, 0.9804, 0.8592], ["O", 0.46, 0.7127, 0.1807], ["O", 0.1557, 0.7433, 0.8602], ["Sc", 0.8894, 0.9373, 0.7633], ["Sc", 0.7317, 0.7242, 0.5321], ["Sc", 0.61, 0.8619, 0.7686], ["Hf", 0.8311, 0.426, 0.7136], ["O", 0.1744, 0.4105, 0.443], ["Hf", 0.6765, 0.1464, 0.7981], ["O", 0.0822, 0.948, 0.0579], ["O", 0.6141, 0.2189, 0.6246], ["O", 0.3183, 0.1085, 0.0404], ["O", 0.2323, 0.4506, 0.7105], ["O", 0.1702, 0.1413, 0.5708], ["Sc", 0.4411, 0.1494, 0.6095], ["Sc", 0.9134, 0.9656, 0.4175], ["O", 0.0916, 0.9266, 0.3968], ["Sc", 0.2948, 0.7724, 0.2655], ["O", 0.2571, 0.9749, 0.8551], ["O", 0.416, 0.286, 0.2334]]}, "structure_after_r2scan": {"lattice_angstrom": [[10.824, 0.083, 0.184], [0.083, 11.249, -0.035], [0.184, -0.035, 11.083]], "sites_fractional": [["O", 0.6494, 0.7863, 0.3454], ["O", 0.7109, 0.5818, 0.402], ["O", 0.4682, 0.5585, 0.4999], ["O", 0.3556, 0.1864, 0.7728], ["O", 0.7069, 0.8742, 0.1078], ["O", 0.5502, 0.0982, 0.1956], ["Sc", 0.8982, 0.203, 0.179], ["Sc", 0.5636, 0.9145, 0.4417], ["Sc", 0.2475, 0.0019, 0.4608], ["O", 0.7007, 0.6356, 0.1374], ["Sc", 0.3643, 0.1165, 0.2121], ["O", 0.1948, 0.1384, 0.3297], ["O", 0.8785, 0.7786, 0.439], ["Sc", 0.0942, 0.4891, 0.5999], ["Sc", 0.4166, 0.05, 0.8887], ["O", 0.4086, 0.3207, 0.5525], ["Hf", 0.5841, 0.7552, 0.0483], ["Sc", 0.109, 0.0097, 0.2251], ["O", 0.9956, 0.3339, 0.6389], ["O", 0.5877, 0.3779, 0.394], ["Hf", 0.5698, 0.4126, 0.5763], ["Hf", 0.5345, 0.6396, 0.3375], ["Sc", 0.8506, 0.6755, 0.8357], ["O", 0.7715, 0.3666, 0.5392], ["O", 0.9872, 0.5685, 0.4781], ["O", 0.759, 0.2237, 0.3324], ["Sc", 0.8148, 0.7116, 0.2687], ["O", 0.7175, 0.3869, 0.1798], ["O", 0.2294, 0.7051, 0.1033], ["O", 0.1958, 0.6575, 0.613], ["Hf", 0.7658, 0.1693, 0.5065], ["O", 0.5747, 0.8022, 0.5898], ["O", 0.9677, 0.34, 0.3305], ["O", 0.6581, 0.7224, 0.8783], ["Sc", 0.8837, 0.93, 0.0867], ["O", 0.0329, 0.052, 0.8143], ["Hf", 0.3237, 0.3511, 0.8161], ["O", 0.9163, 0.823, 0.9154], ["O", 0.495, 0.4145, 0.7635], ["Hf", 0.0958, 0.4181, 0.0184], ["O", 0.946, 0.7777, 0.1629], ["O", 0.9919, 0.5715, 0.9931], ["O", 0.9551, 0.559, 0.7285], ["Sc", 0.0732, 0.5128, 0.3188], ["Sc", 0.6386, 0.0351, 0.0463], ["Hf", 0.7922, 0.419, 0.3526], ["Hf", 0.1451, 0.0975, 0.9605], ["O", 0.4175, 0.5206, 0.2604], ["O", 0.0149, 0.8961, 0.6219], ["O", 0.9517, 0.1351, 0.4843], ["Sc", 0.0716, 0.7531, 0.0184], ["O", 0.7778, 0.2916, 0.8044], ["Sc", 0.2497, 0.6173, 0.7906], ["Sc", 0.569, 0.5676, 0.8274], ["O", 0.2717, 0.4928, 0.9413], ["O", 0.5148, 0.9044, 0.957], ["O", 0.7246, 0.004, 0.4635], ["O", 0.5652, 0.1604, 0.9345], ["O", 0.7921, 0.7911, 0.6997], ["O", 0.4216, 0.6686, 0.7528], ["O", 0.6857, 0.5462, 0.6628], ["O", 0.1841, 0.4596, 0.164], ["Sc", 0.3701, 0.4004, 0.3932], ["Hf", 0.3437, 0.5677, 0.1024], ["O", 0.9252, 0.0161, 0.2596], ["O", 0.2948, 0.9513, 0.2509], ["O", 0.0701, 0.1614, 0.1211], ["O", 0.4938, 0.587, 0.9937], ["Sc", 0.0674, 0.7367, 0.4905], ["O", 0.4147, 0.7708, 0.4042], ["Hf", 0.8161, 0.498, 0.0686], ["Sc", 0.5917, 0.2657, 0.2475], ["O", 0.9317, 0.3518, 0.062], ["Sc", 0.3836, 0.7227, 0.5804], ["O", 0.1657, 0.6665, 0.3486], ["O", 0.8074, 0.1003, 0.0677], ["O", 0.7643, 0.5158, 0.8927], ["O", 0.4308, 0.0473, 0.4568], ["Sc", 0.1656, 0.8943, 0.7358], ["O", 0.8959, 0.5411, 0.2406], ["O", 0.1598, 0.2822, 0.9094], ["Sc", 0.0957, 0.2483, 0.4298], ["O", 0.5295, 0.0256, 0.7244], ["Sc", 0.0163, 0.1556, 0.6651], ["O", 0.288, 0.8829, 0.598], ["O", 0.8294, 0.0943, 0.6725], ["O", 0.727, 0.9862, 0.8542], ["O", 0.4519, 0.7236, 0.1799], ["O", 0.1524, 0.7525, 0.8482], ["Sc", 0.8884, 0.9368, 0.7655], ["Sc", 0.7362, 0.7066, 0.5462], ["Sc", 0.611, 0.8649, 0.7715], ["Hf", 0.8346, 0.4252, 0.7099], ["O", 0.1825, 0.4098, 0.4385], ["Hf", 0.674, 0.1487, 0.7857], ["O", 0.0834, 0.9425, 0.0528], ["O", 0.6115, 0.2182, 0.6182], ["O", 0.314, 0.1154, 0.0394], ["O", 0.2276, 0.448, 0.7142], ["O", 0.1807, 0.1349, 0.5727], ["Sc", 0.4305, 0.1503, 0.6084], ["Sc", 0.9219, 0.9534, 0.4333], ["O", 0.1038, 0.9013, 0.3895], ["Sc", 0.2848, 0.7803, 0.2674], ["O", 0.2554, 0.9822, 0.8575], ["O", 0.4066, 0.2801, 0.2666]]}, "run_times": ["r²SCAN and HSE06 on the channel's crystal in our DFT code (8 atoms): 26 s on 16 vCPUs (Intel Xeon).", "melt and quench of the insulator on the channel with PET-MAD, 10 runs (218 atoms): 603 to 1,616 s each on 16 vCPUs (AMD EPYC, Intel Xeon).", "r²SCAN relaxation of the stack in our DFT code, 10 runs (218 atoms): 156 to 332 s each on 16 vCPUs (AMD EPYC, Intel Xeon).", "melt, quench and vibrations of the glass with PET-MAD, on its energy's gradient, 6 runs (106 atoms): 1,701 to 3,241 s each on 4 vCPUs (AMD EPYC, Intel Xeon).", "r²SCAN relaxation of the glass in our DFT code, 6 runs (106 atoms): 97 to 909 s each on 16 vCPUs (AMD EPYC, Intel Xeon).", "levels of the glass in our DFT code, once with HSE06 and twice with dielectric-dependent PBE0, 6 runs (106 atoms): 314 to 906 s each on 16 vCPUs (AMD EPYC, Intel Xeon)."]}